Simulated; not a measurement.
{"formula": "Nd2Zr2O5S2", "space_group": "I4/mmm", "property": "effective masses", "method": {"name": "r²SCAN without spin–orbit coupling or phonons, as the bare bands' conductivity masses, averaged over each edge's carriers at 300 K", "program": "Our DFT code and BoltzTraP2 26.3.1", "known_error": "We have no test with 4f electrons in the core, and in our tests against HSE06 with spin–orbit coupling, r²SCAN's mean masses were 8% off for the electrons of 12 semiconductors and 13% off for the holes of nine, which were mostly too light."}, "notes": ["A carrier's mass is the harmonic mean over directions.", "The distance to the next band is the least at one k-point, among the states within 0.1 eV of the edge.", "Real 4f levels, which are left out, can lie within the gap, and then take the place of a band edge.", "Values are capped at 50 mₑ. A heavier mass is only rough, and the interpolation's noise can make it far too light.", "Coordinates of k are in the reciprocal axes of the conventional cell.", "The remaining notes are on the crystal's structure and ground state.", "Nd is calculated as trivalent, with its 4f electrons held in the core, so their moment and levels are left out. Its PAW file is pslibrary's, regenerated with an added f projector that was set by agreement with VASP.", "The gap in r²SCAN is usually too narrow, but the 4f levels that are left out, above all Pr's and Tb's, can really lie inside a wide gap, and make the real one narrower still."], "values": {"electron_mass_mₑ": 0.61, "electron_masses_by_direction_mₑ": {"in the ab plane": 0.41, "along c": 30}, "electron_density_of_states_mass_mₑ": 1.3, "effective_density_of_conduction_states_at_300_K_per_cm3": 3.6e+19, "conduction_bottom_at": "zone-boundary point k = (0, 0, 1)", "distance_to_the_next_conduction_band_eV": 0.0, "hole_mass_mₑ": 0.71, "hole_masses_by_direction_mₑ": {"in the ab plane": 0.48, "along c": "over 50"}, "hole_density_of_states_mass_mₑ": 2.5, "effective_density_of_valence_states_at_300_K_per_cm3": 9.6e+19, "valence_top_at": "Γ", "distance_to_the_next_valence_band_eV": 0.0}, "structure": {"cell": {"a": 3.997, "c": 24.093}, "sites": [["Nd", "4e", 0, 0, 0.3286], ["Zr", "4e", 0, 0, 0.0812], ["O", "2a", 0, 0, 0], ["O", "8g", 0, 0.5, 0.1049], ["S", "4e", 0, 0, 0.2057]], "relaxed_in": "r²SCAN", "starting_structure": "a calculated one from the Alexandria database"}, "ground_state": {"method": "r²SCAN", "program": "our DFT code", "energy_above_hull_meV_per_atom": 0, "magnetic_order_without_4f_moments": "none"}, "notes_on_the_results": {"notes": ["The valence band comes within 0.02 eV of its top at the zone-boundary point k = (0, 0, 1) too.", "Holes, whose edge lies at Γ: 0.48 mₑ in the ab plane and over 320 along c, with a harmonic mean of 0.71. Their band comes within 0.02 eV of that edge at the zone-boundary point k = (0, 0, 1), where the gap counts as direct. Their density-of-states mass, with all bands and valleys, is 2.45 mₑ. Two bands meet at the edge, to within 5 meV."]}, "run_times": {"this_property": ["Our DFT code, r²SCAN single point with band energies, 3 runs (11 atoms, 49 k-points): from 5 s (bands at 1 k-point) to 12 s (bands at 85 k-points) on 4 vCPUs (AMD EPYC), summing to 23 s.", "Our DFT code, r²SCAN single point with band energies, 4 runs (11 atoms, 49 k-points): from 5 s (bands at 249 k-points) to 9 s (bands at 320 k-points) on 16 vCPUs, summing to 30 s.", "BoltzTraP2, band interpolation and Boltzmann transport (11 atoms, 6 bands, 493 irreducible k-points): 10 s on 4 vCPUs (AMD EPYC).", "Together these used 10 vCPU-minutes."]}}